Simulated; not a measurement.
{"series": "recombinative desorption, as the crystal changes (reaction: H* + H* → H₂(g); face: (0001); cover of the other sites: H; site: two neighbouring top atoms)", "what_changes": "the crystal", "about": "These values are gathered from the members' own records, and the series may have further members that aren't given here. A pair of members is compared in the methods that have both. The methods disagree on it if two put it in opposite orders, each by more than any stated margin, and it's otherwise too close to tell if one is within that margin. Signs are counted likewise. A percentage is null where the mean size is within the margin. Agreement between methods doesn't show that they're right.", "quantities": [{"quantity": "the barrier from the lowest earlier minimum on the surface to the saddle, in eV", "methods_and_checks": ["Plane-wave PAW DFT on slabs in VASP 6.6.1, with no zero-point terms. A learned potential proposed the structures, r²SCAN+rVV10 converged them, and any other method is a single point on those. This sort of step missed our check against measurements. Against 6 measured barriers to the desorption of H₂ from Si, Ge and diamond, and of HCl and HBr from Ge, with zero-point terms added and the lowest of our mechanisms for each, r²SCAN+rVV10 was off by 0.33 eV on average (15% of their mean size), and too high in 4. On the same structures the error was 0.34 eV (15%) in HSE06-D3(BJ), 0.43 eV (19%) in rev-vdW-DF2, 0.49 eV (21%) in RPBE. Of 8 differences over 0.3 eV between those cases, r²SCAN+rVV10 had the right sign in 8, and was off by 0.63 eV (39%) on average. Most of the references rest on desorption peaks with an assumed prefactor, and are uncertain by about 15%. The largest misses, on diamond, are each for one mechanism. These checks, and any counts of repeated searches, are from calculations in our DFT code, another code. On our DFT code's structures for 81 cases, VASP's barriers and energies differed from that code's by a mean 0.016 eV in r²SCAN+rVV10 (1.4% of their mean size), by 0.009 eV or less in HSE06-D3(BJ) and RPBE (under 1%), and by 0.031 eV in rev-vdW-DF2 (3%). In the 38 quickest of 64 cases that were repeated whole, r²SCAN+rVV10's values differed by a median 0.013 eV (1%). But three of those searches ended with another path or site, and had values up to fourfold, or 1.5 eV, apart. RPBE has no dispersion term, so can put a state that dispersion binds, as it does a large adsorbed molecule, far too high. The methods' agreement is therefore also counted without it."], "members": [{"member": "AlN, at two neighbouring top atoms (Al–H and Al–H), with one top atom in four uncovered", "note": "Its own record lists a doubt.", "r²SCAN+rVV10": 2.25, "HSE06-D3(BJ)": 2.4, "rev-vdW-DF2": 2.16, "RPBE": 2.14}, {"member": "Al₀.₅Ga₀.₅N, at two neighbouring top atoms (Ga–H and Ga–H), with one top atom in four uncovered", "r²SCAN+rVV10": 2.53, "HSE06-D3(BJ)": 2.67, "rev-vdW-DF2": 2.42, "RPBE": 2.31}], "agreement": {"margin": 0.03, "all methods but RPBE": {"on_each_member's_sign": {"agree": 2, "disagree": 0}, "on_each_pair's_order": {"agree": 1, "disagree": 0}}, "all methods": {"on_each_member's_sign": {"agree": 2, "disagree": 0}, "on_each_pair's_order": {"agree": 1, "disagree": 0}}, "HSE06-D3(BJ) against r²SCAN+rVV10": {"on_each_member's_sign": {"agree": 2, "disagree": 0}, "on_each_pair's_order": {"agree": 1, "disagree": 0}, "mean_difference": 0.145, "mean_absolute_difference_as_percent_of_the_mean_size": 6.1, "mean_absolute_difference_in_changes_between_members_as_percent_of_their_mean_size": 3.6}, "rev-vdW-DF2 against r²SCAN+rVV10": {"on_each_member's_sign": {"agree": 2, "disagree": 0}, "on_each_pair's_order": {"agree": 1, "disagree": 0}, "mean_difference": -0.1, "mean_absolute_difference_as_percent_of_the_mean_size": 4.2, "mean_absolute_difference_in_changes_between_members_as_percent_of_their_mean_size": 7.1}, "RPBE against r²SCAN+rVV10": {"on_each_member's_sign": {"agree": 2, "disagree": 0}, "on_each_pair's_order": {"agree": 1, "disagree": 0}, "mean_difference": -0.165, "mean_absolute_difference_as_percent_of_the_mean_size": 6.9, "mean_absolute_difference_in_changes_between_members_as_percent_of_their_mean_size": 39.3}}}, {"quantity": "the largest rise on the whole way from the reactants to the products, any desorption included, in eV", "methods_and_checks": ["Plane-wave PAW DFT on slabs in VASP 6.6.1, with no zero-point terms. A learned potential proposed the structures, r²SCAN+rVV10 converged them, and any other method is a single point on those. This sort of step missed our check against measurements. Against 6 measured barriers to the desorption of H₂ from Si, Ge and diamond, and of HCl and HBr from Ge, with zero-point terms added and the lowest of our mechanisms for each, r²SCAN+rVV10 was off by 0.33 eV on average (15% of their mean size), and too high in 4. On the same structures the error was 0.34 eV (15%) in HSE06-D3(BJ), 0.43 eV (19%) in rev-vdW-DF2, 0.49 eV (21%) in RPBE. Of 8 differences over 0.3 eV between those cases, r²SCAN+rVV10 had the right sign in 8, and was off by 0.63 eV (39%) on average. Most of the references rest on desorption peaks with an assumed prefactor, and are uncertain by about 15%. The largest misses, on diamond, are each for one mechanism. These checks, and any counts of repeated searches, are from calculations in our DFT code, another code. On our DFT code's structures for 81 cases, VASP's barriers and energies differed from that code's by a mean 0.016 eV in r²SCAN+rVV10 (1.4% of their mean size), by 0.009 eV or less in HSE06-D3(BJ) and RPBE (under 1%), and by 0.031 eV in rev-vdW-DF2 (3%). In the 38 quickest of 64 cases that were repeated whole, r²SCAN+rVV10's values differed by a median 0.013 eV (1%). But three of those searches ended with another path or site, and had values up to fourfold, or 1.5 eV, apart. RPBE has no dispersion term, so can put a state that dispersion binds, as it does a large adsorbed molecule, far too high. The methods' agreement is therefore also counted without it."], "members": [{"member": "AlN, at two neighbouring top atoms (Al–H and Al–H), with one top atom in four uncovered", "note": "Its own record lists a doubt.", "r²SCAN+rVV10": 2.64, "HSE06-D3(BJ)": 2.83, "rev-vdW-DF2": 2.44, "RPBE": 2.21}, {"member": "Al₀.₅Ga₀.₅N, at two neighbouring top atoms (Ga–H and Ga–H), with one top atom in four uncovered", "r²SCAN+rVV10": 2.53, "HSE06-D3(BJ)": 2.67, "rev-vdW-DF2": 2.42, "RPBE": 2.31}], "agreement": {"margin": 0.03, "all methods but RPBE": {"on_each_member's_sign": {"agree": 2, "disagree": 0}, "on_each_pair's_order": {"agree": 0, "disagree": 0, "too_close_to_tell": 1}}, "all methods": {"on_each_member's_sign": {"agree": 2, "disagree": 0}, "on_each_pair's_order": {"agree": 0, "disagree": 1}}, "HSE06-D3(BJ) against r²SCAN+rVV10": {"on_each_member's_sign": {"agree": 2, "disagree": 0}, "on_each_pair's_order": {"agree": 1, "disagree": 0}, "mean_difference": 0.165, "mean_absolute_difference_as_percent_of_the_mean_size": 6.4, "mean_absolute_difference_in_changes_between_members_as_percent_of_their_mean_size": 45.5}, "rev-vdW-DF2 against r²SCAN+rVV10": {"on_each_member's_sign": {"agree": 2, "disagree": 0}, "on_each_pair's_order": {"agree": 0, "disagree": 0, "too_close_to_tell": 1}, "mean_difference": -0.155, "mean_absolute_difference_as_percent_of_the_mean_size": 6.0, "mean_absolute_difference_in_changes_between_members_as_percent_of_their_mean_size": 81.8}, "RPBE against r²SCAN+rVV10": {"on_each_member's_sign": {"agree": 2, "disagree": 0}, "on_each_pair's_order": {"agree": 0, "disagree": 1}, "mean_difference": -0.325, "mean_absolute_difference_as_percent_of_the_mean_size": 12.6, "mean_absolute_difference_in_changes_between_members_as_percent_of_their_mean_size": 190.9}}}, {"quantity": "the reaction energy, in eV", "methods_and_checks": ["Plane-wave PAW DFT on slabs in VASP 6.6.1, with no zero-point terms. A learned potential proposed the structures, r²SCAN+rVV10 converged them, and any other method is a single point on those. This sort of step missed our check against measurements. Against 6 measured barriers to the desorption of H₂ from Si, Ge and diamond, and of HCl and HBr from Ge, with zero-point terms added and the lowest of our mechanisms for each, r²SCAN+rVV10 was off by 0.33 eV on average (15% of their mean size), and too high in 4. On the same structures the error was 0.34 eV (15%) in HSE06-D3(BJ), 0.43 eV (19%) in rev-vdW-DF2, 0.49 eV (21%) in RPBE. Of 8 differences over 0.3 eV between those cases, r²SCAN+rVV10 had the right sign in 8, and was off by 0.63 eV (39%) on average. Most of the references rest on desorption peaks with an assumed prefactor, and are uncertain by about 15%. The largest misses, on diamond, are each for one mechanism. These checks, and any counts of repeated searches, are from calculations in our DFT code, another code. On our DFT code's structures for 81 cases, VASP's barriers and energies differed from that code's by a mean 0.016 eV in r²SCAN+rVV10 (1.4% of their mean size), by 0.009 eV or less in HSE06-D3(BJ) and RPBE (under 1%), and by 0.031 eV in rev-vdW-DF2 (3%). In the 38 quickest of 64 cases that were repeated whole, r²SCAN+rVV10's values differed by a median 0.013 eV (1%). But three of those searches ended with another path or site, and had values up to fourfold, or 1.5 eV, apart. RPBE has no dispersion term, so can put a state that dispersion binds, as it does a large adsorbed molecule, far too high. The methods' agreement is therefore also counted without it."], "members": [{"member": "AlN, at two neighbouring top atoms (Al–H and Al–H), with one top atom in four uncovered", "note": "Its own record lists a doubt.", "r²SCAN+rVV10": 2.64, "HSE06-D3(BJ)": 2.83, "rev-vdW-DF2": 2.44, "RPBE": 2.21}, {"member": "Al₀.₅Ga₀.₅N, at two neighbouring top atoms (Ga–H and Ga–H), with one top atom in four uncovered", "r²SCAN+rVV10": 2.37, "HSE06-D3(BJ)": 2.55, "rev-vdW-DF2": 2.23, "RPBE": 1.94}], "agreement": {"margin": 0.03, "all methods but RPBE": {"on_each_member's_sign": {"agree": 2, "disagree": 0}, "on_each_pair's_order": {"agree": 1, "disagree": 0}}, "all methods": {"on_each_member's_sign": {"agree": 2, "disagree": 0}, "on_each_pair's_order": {"agree": 1, "disagree": 0}}, "HSE06-D3(BJ) against r²SCAN+rVV10": {"on_each_member's_sign": {"agree": 2, "disagree": 0}, "on_each_pair's_order": {"agree": 1, "disagree": 0}, "mean_difference": 0.185, "mean_absolute_difference_as_percent_of_the_mean_size": 7.4, "mean_absolute_difference_in_changes_between_members_as_percent_of_their_mean_size": 3.7}, "rev-vdW-DF2 against r²SCAN+rVV10": {"on_each_member's_sign": {"agree": 2, "disagree": 0}, "on_each_pair's_order": {"agree": 1, "disagree": 0}, "mean_difference": -0.17, "mean_absolute_difference_as_percent_of_the_mean_size": 6.8, "mean_absolute_difference_in_changes_between_members_as_percent_of_their_mean_size": 22.2}, "RPBE against r²SCAN+rVV10": {"on_each_member's_sign": {"agree": 2, "disagree": 0}, "on_each_pair's_order": {"agree": 1, "disagree": 0}, "mean_difference": -0.43, "mean_absolute_difference_as_percent_of_the_mean_size": 17.2, "mean_absolute_difference_in_changes_between_members_as_percent_of_their_mean_size": 0.0}}}]}